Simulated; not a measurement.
{"formula": "Mg2SbN3", "space_group": "Cmc2_1", "property": "point defect", "of": {"defect": "Mg on Sb's site"}, "method": {"name": "r²SCAN supercell at one k-point, searched from several starting structures in PBEsol, corrected for its size, and set against HSE06's band edges", "program": "VASP 6.6.1, with our DFT code for the band edges and the permittivity, our DFT code for the search for higher spins, and pydefect 0.10.1 for the correction", "known_error": "This sort of defect wasn't checked systematically, but donors' levels deeper than 0.1 eV were 0.4 eV from measured ones on average, and anion vacancies' 0.6 eV; formation energies were 0.5 eV off for Schottky and Frenkel pairs, nearly all in halides, and a like calculation of neutral oxygen vacancies was 0.8 eV off."}, "notes": ["Charges from +3 to −3 were calculated, in a supercell of 72 atoms whose images lie 10.3 Å apart. There, at one mean-value k-point, away from Γ, VASP relaxed 30 defect structures with PBEsol, and then, with r²SCAN, the best at each charge that the defect held. A relaxation stops, often at its first step in the second functional, once it is predicted to gain under 4 meV more in the first or 8 meV in the second, and that gain is counted. One that runs out of steps may have up to 50 meV left. The size correction (after Kumagai and Oba) uses a static permittivity of 8.1 to 10.4 by axis.", "The remaining notes are on the crystal's structure and ground state.", "The gap in r²SCAN is typically 20 to 30% too narrow, by our tests."], "caution": "Some of these results are doubtful; see the notes after them.", "structure": {"cell": {"a": 10.257, "b": 5.897, "c": 5.357}, "sites": [["Mg", "8b", 0.1703, 0.1622, 0], ["Sb", "4a", 0, 0.3244, 0.4942], ["N", "4a", 0, 0.347, 0.8752], ["N", "8b", 0.1606, 0.1745, 0.3893]], "relaxed_in": "r²SCAN", "starting_structure": "a calculated one from the Materials Project"}, "values": {"host_band_gap_eV": 2.7, "stable_charges": null, "transition_levels": [{"charges": "+2/+1", "above_valence_band_eV": null, "below_conduction_band_eV": null}, {"charges": "+1/-1", "above_valence_band_eV": null, "below_conduction_band_eV": null}, {"charges": "-1/-2", "above_valence_band_eV": null, "below_conduction_band_eV": null}], "formation_energy_with_fermi_level_at_valence_band_top_eV": {"+2": null, "+1": null, "0": null, "-1": null, "-2": 7.38, "-3": 10.22}, "formation_energy_with_fermi_level_in_mid_gap_eV": null, "growth_for_these_energies": {"chemical_potentials_from_elements_at_0_K_eV": {"Mg": -1.49, "Sb": 0.0}, "in_equilibrium_with": ["elemental Sb", "solid Mg₃N₂ from the Materials Project"]}, "unpaired_electrons": {"+2": null, "+1": null, "-1": null, "-2": 1}}, "ground_state": {"method": "r²SCAN", "program": "our DFT code", "energy_above_hull_meV_per_atom": 0, "magnetic_order": "none"}, "notes_on_the_results": {"notes": ["Aligned by the mean electrostatic potential, HSE06's valence-band top lies 0.56 eV below r²SCAN's, and its conduction-band bottom 0.16 eV above r²SCAN's, whose gap is 1.99 eV with the supercell's settings. These values leave out spin–orbit coupling, which hardly changes the ground state's gap. Unless it is said below, a deep level stays put while those edges move, so its depth changes by that edge's shift.", "At a charge of −2, with one unpaired electron and 85% of the atoms' spin on two N, it has 4 N at 2.05 to 2.08 Å, where Sb had 4 N at 1.95 to 2.05 Å. At a charge of −1, with two unpaired electrons and 72% of the atoms' spin on two N, it has 4 N at 2.04 to 2.10 Å, where Sb had 4 N at 1.95 to 2.05 Å. At a charge of +1, with two unpaired electrons and 87% of the atoms' spin on two N, it has 4 N at 1.95 to 2.09 Å, where Sb had 4 N at 1.95 to 2.05 Å, and lies 0.4 Å off the site, and 2 N atoms have moved 1.1 Å off their sites, and two N have formed a bond of 1.30 Å. At a charge of +2, with one unpaired electron and 89% of the atoms' spin on two N, it has 4 N at 1.92 to 2.14 Å, where Sb had 4 N at 1.95 to 2.05 Å, and lies 0.5 Å off the site, and 2 N atoms have moved 1.1 to 1.2 Å off their sites, and two N have formed a bond of 1.20 Å.", "By these energies the crystal can't form from N₂ at 1000 K and 1 bar (−1.03 eV for N), so the growth that needs the least of that gas is taken, whether or not it is the best.", "Where a closed shell's last filled and first empty orbitals lay close in energy and were at least partly localised, our DFT code relaxed it in r²SCAN both without spin and as a triplet. For the charge of +3, where they lay 0.68 eV apart, the triplet puts a hole into the valence band, and so isn't counted as a state of the defect; its total energy is 0.39 eV higher than the closed shell's. For the charge of +1, where they lay 0.34 eV apart, the triplet was then relaxed in VASP too, and there it lies 0.70 eV lower than the closed shell, and so takes its place. No state with opposed spins and no net moment was sought.", "This method gives each carrier all of its band edge's move from r²SCAN to HSE06, or none of it, though a carrier may really take a part. Carriers that several atoms near the defect share are given none, which may leave the calculated state too low at a charge of +3 and −1. So the energy at a charge of +3 turns on that, and isn't settled. That leaves the list of stable charges and the levels (+1/−1) and (−1/−2) unsettled.", "The closed shell at a charge of −3 didn't come out stable, but may be, since in r²SCAN the size correction and the valence-band top's move to HSE06's come to over two thirds of its level's height.", "The size correction reaches 2.7 eV, so the energy at a charge of −3 is less sure. Each charge's spin was chosen at a k-point that splits degenerate levels, and in PBEsol unless another came close there or a triplet was run as above, so a higher one may be the true one. Only the nearest neighbours are listed, so longer bonds may be left out. HSE06 often makes so wide a gap too narrow, by a few tenths of an eV or, in the widest, by over 2 eV, so levels may lie further from one edge or both than is given, and one just inside the true gap may be missed. The edges' error also passes into the formation energies of charged states, and of those with a shallow or localised carrier.", "With two or more holes, this defect may have a lower structure than the search found, since the atoms around it can then bond or move in more ways than were tried. So the values that this is likeliest to change aren't given, and the others are for the structures that were found.", "The remaining notes are on the crystal's structure and ground state.", "An estimate puts this formula's other structure higher. It rests on a stored DFT result in our DFT code's r²SCAN+rVV10, shifted by a fit to the scale of our DFT code's r²SCAN. Only the shift depends on a structure that a learned potential relaxed."]}, "run_times": {"this_property": ["Our DFT code, r²SCAN single point (12 atoms, 72 k-points): 8 s on 4 vCPUs (AMD EPYC).", "Our DFT code, HSE06 single point with band energies (12 atoms, 64 k-points, bands at 2 k-points): 38 s on 16 vCPUs (AMD EPYC).", "Our DFT code, r²SCAN single point with band energies (12 atoms, 150 k-points, bands at 4 k-points): 11 s on 4 vCPUs (AMD EPYC).", "Our DFT code, r²SCAN DFPT Γ-point phonons, permittivity and Born charges with their ground state (12 atoms, 96 k-points, further k-points of its own for the field's response): 3.0 min on 4 vCPUs (Intel Xeon Platinum 8488C).", "pydefect, finite-size charge corrections, 35 runs: 2 to 3 s each on 4 vCPUs, summing to 83 s.", "Our DFT code, r²SCAN relaxation of a supercell's atoms, to compare its spins, 4 runs (72 atoms, 1 k-point): from 87 s (2 steps) to 5.0 min (spin-polarised, 4 steps) on 4 vCPUs (Intel Xeon), summing to 11 min.", "Its runs, timed or not, include those on the perfect crystal, and any on an element, but not those behind its hull of competing phases."]}}